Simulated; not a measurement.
{"formula": "AgPS", "space_group": "Pnma", "property": "point defect", "of": {"defect": "F on S's site"}, "method": {"name": "HSE06 supercell at one k-point, with the atoms held where r²SCAN left them after a search in PBEsol, and corrected for its size", "program": "VASP 6.6.1, with our DFT code for the band gap and the permittivities, and pydefect 0.10.1 for the correction"}, "notes": ["Only the nearest neighbours are listed, so longer bonds may be left out.", "The remaining notes are on the crystal's structure and ground state.", "r²SCAN puts Cu's and Ag's filled d levels too high, so such a compound's gap is typically 0.6 to 1.1 eV too narrow, and can close."], "caution": "Some of these results are doubtful; see the notes after them.", "structure": {"cell": {"a": 11.992, "b": 3.541, "c": 5.878}, "sites": [["Ag", "4c", 0.1468, 0.25, 0.0913], ["P", "4c", 0.0013, 0.25, 0.3739], ["S", "4c", 0.3428, 0.25, 0.2666]], "relaxed_in": "r²SCAN", "starting_structure": "a calculated one from the Alexandria database"}, "values": {"host_band_gap_eV": 0.89, "stable_charges": [1, -1], "further_charges_may_be_stable": true, "transition_levels": [{"charges": "+1/-1", "above_valence_band_eV": 0.65, "below_conduction_band_eV": 0.24}]}, "ground_state": {"method": "r²SCAN", "program": "our DFT code", "energy_above_hull_meV_per_atom": 35, "magnetic_order": "none"}, "notes_on_the_results": {"notes": ["Charges from +1 to −1 were calculated, in a supercell of 72 atoms whose images lie 11.8 Å apart. There, at one mean-value k-point, away from Γ, VASP relaxed eleven defect structures with PBEsol, and then, with r²SCAN, the best at each charge that the defect held. A relaxation stops, often at its first step in the second functional, once it is predicted to gain under 4 meV more in the first or 8 meV in the second, and that gain is counted. One that runs out of steps may have up to 50 meV left. The size correction (after Kumagai and Oba) uses a static permittivity of 9.6 to 10.6 by axis, from our DFT code's perturbation theory with r²SCAN. That functional gives this crystal a direct gap of only 0.49 eV, so the permittivity is a rough one, from a coarse k-mesh that avoids the points of high symmetry.", "VASP then ran HSE06 on three of the defect's structures and on the perfect cell, with the atoms held. Those are the states that were stable in r²SCAN or might become so, and the hybrid hasn't tested any other charge. The valence-band top is the perfect cell's highest level, moved by r²SCAN's step from its k-point to the true top, and the gap of 0.9 eV is HSE06's by our DFT code.", "As the Fermi level rises through the gap, the defect's charge goes from +1 to −1. (+1/−1) lies 0.65 eV above the valence-band top and 0.24 eV below the conduction-band bottom. It takes more than one electron at once, but there the charge 0 lies 0.03 eV higher, so near that a negative U isn't shown.", "Counting from the valence-band top, the study from r²SCAN's energies, in the same gap, has (+1/−1) at 0.52 eV.", "At a charge of +1, it has 1 P at 1.61 Å, where S had 1 P at 2.07 Å, and lies 0.6 Å off the site. At a charge of −1, it has 3 Ag at 2.30 Å, where S had 1 P at 2.07 Å (of which 1 P is now 3.11 Å away), and lies 1.2 Å off the site."], "on_the_method": {"known_error": "Twenty donors' levels were 0.13 eV from measured ones on average, but the eight deeper than 0.1 eV were 0.3 off and the worst 1.2."}}, "run_times": {"this_property": ["Our DFT code, r²SCAN single point (12 atoms, 48 k-points): 8 s on 4 vCPUs (AMD EPYC).", "Our DFT code, HSE06 single point with band energies (12 atoms, 64 k-points, bands at 1 k-point): 65 s on 16 vCPUs (AMD EPYC).", "Our DFT code, HSE06 single point (12 atoms, 64 k-points): 46 s on 16 vCPUs (AMD EPYC).", "Our DFT code, r²SCAN single point with band energies (12 atoms, 120 k-points, bands at 4 k-points): 10 s on 4 vCPUs (AMD EPYC).", "Our DFT code, r²SCAN DFPT permittivity and Born charges with their ground state (12 atoms, 30 k-points): 1.8 min on 16 vCPUs (AMD EPYC).", "Our DFT code, r²SCAN DFPT Γ-point phonons with their ground state (12 atoms, 30 k-points): 6.3 min on 16 vCPUs (AMD EPYC).", "pydefect, finite-size charge corrections, 12 runs: 2 to 3 s each on 4 vCPUs (AMD EPYC), summing to 32 s.", "Its runs, timed or not, include those on the perfect crystal, and the semilocal search for the defect's structures."]}}